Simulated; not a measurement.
{"formula": "Ba2VO(PO4)2", "space_group": "C2/c", "property": "phonon spectrum", "method": {"name": "harmonic phonons by finite displacements in r²SCAN+U", "program": "The DFT code for the forces and phonopy 4.13 for the interpolation, with our own scripts for the force constants and sums", "known_error": "In our tests of r²SCAN on magnetic insulators, mostly with a U, the highest optical frequency at Γ, without any longitudinal shift, was typically 1% from the measured one and at worst 35% (17 crystals), and the entropy, which lacks the spins' part, up to 22% too low (4)."}, "notes": ["The force constants are from frozen waves at 6 distinct wavevectors, on a superlattice that is at least 10 Å across.", "The LO–TO splitting is from Born charges and ε∞ found by perturbation theory with PBEsol+U, on the crystal as relaxed in PBEsol+U, with a U of 2.4 eV on V, so the longitudinal modes and the highest frequency are less sure than the rest.", "The optical frequencies at Γ are without the shift of the longitudinal modes.", "The sums over the modes are given whether or not the crystal survives to each temperature, and leave out anharmonicity, thermal expansion and the spins' part.", "An instability between the calculated wavevectors could be missed, as could a weak one to a uniform strain.", "The Debye temperature is that of a Debye spectrum with the same mean frequency, and can lie far from the usual one, which rests on the sound waves.", "The dispersion's lines are in the reciprocal axes of the conventional cell, and run from Γ up to the wave that doubles the primitive cell. A point with * is interpolated, which is least sure for the lowest branches, and can make a real mode imaginary. At ζ = 0 the longitudinal modes have their shift for that direction.", "Wavevectors q are in the reciprocal axes of the conventional cell.", "The remaining notes are on the crystal's structure and ground state.", "A measured crystal that otherwise matches it is reported with a distortion to a lower symmetry, which the calculated one lacks.", "r²SCAN+U can choose the wrong magnetic order, or give one to a crystal that really has none.", "A U can give moments to a compound with one d electron that really has none, as it does the metal SrVO₃, and VO₂, whose ions really pair."], "caution": "The crystal's structure or ground state is in some doubt; see the notes after the results.", "values": {"has_imaginary_modes": false, "highest_frequency_cm-1": 1141, "optical_frequencies_at_gamma_cm-1": [40, 68, 73, 78, 82, 88, 88, 90, 95, 95, 105, 108, 116, 119, 121, 127, 128, 137, 145, 150, 157, 160, 164, 172, 184, 191, 200, 204, 214, 228, 230, 237, 251, 282, 285, 293, 307, 313, 337, 347, 359, 362, 403, 420, 434, 443, 447, 448, 458, 460, 485, 528, 530, 536, 538, 569, 572, 579, 595, 630, 647, 648, 674, 932, 933, 936, 942, 958, 959, 961, 967, 974, 1014, 1017, 1031, 1070, 1080, 1087, 1093, 1096, 1111], "highest_longitudinal_frequency_at_gamma_cm-1": 1135, "frequencies_at_zone_boundary_cm-1": {"q = (1, 0, 0)": [37, 44, 50, 52, 63, 68, 71, 80, 86, 92, 92, 102, 104, 106, 109, 113, 122, 122, 126, 133, 138, 148, 148, 150, 152, 161, 164, 176, 200, 200, 203, 219, 227, 236, 245, 256, 269, 289, 293, 306, 319, 348, 356, 358, 361, 408, 417, 435, 436, 447, 459, 461, 463, 505, 532, 537, 537, 540, 570, 576, 578, 594, 635, 642, 649, 677, 932, 933, 938, 942, 957, 957, 964, 974, 978, 1022, 1027, 1069, 1075, 1079, 1093, 1097, 1107, 1113], "q = (0, 0, 1/2)": [44, 44, 50, 50, 67, 67, 79, 79, 87, 87, 92, 92, 104, 104, 113, 113, 124, 124, 128, 128, 149, 149, 152, 152, 162, 162, 167, 167, 198, 198, 210, 210, 235, 235, 240, 240, 268, 268, 305, 305, 334, 334, 361, 361, 391, 391, 443, 443, 446, 446, 455, 455, 466, 466, 530, 530, 537, 537, 574, 574, 590, 590, 642, 642, 661, 661, 934, 934, 950, 950, 956, 956, 971, 971, 1013, 1013, 1046, 1046, 1080, 1080, 1086, 1086, 1105, 1105], "q = (1, 0, 1/2)": [48, 48, 56, 56, 65, 65, 74, 74, 85, 85, 101, 101, 105, 105, 114, 114, 120, 120, 130, 130, 137, 137, 151, 151, 162, 162, 171, 171, 204, 204, 217, 217, 237, 237, 239, 239, 267, 267, 299, 299, 330, 330, 372, 372, 391, 391, 438, 438, 449, 449, 451, 451, 453, 453, 532, 532, 536, 536, 577, 577, 591, 591, 643, 643, 663, 663, 935, 935, 948, 948, 959, 959, 967, 967, 998, 998, 1048, 1048, 1075, 1075, 1096, 1096, 1105, 1105], "q = (1/2, 1/2, 0)": [49, 63, 66, 68, 72, 76, 76, 82, 82, 89, 93, 94, 103, 110, 112, 116, 122, 125, 134, 138, 138, 146, 155, 161, 172, 173, 181, 191, 203, 205, 212, 214, 229, 233, 238, 248, 267, 283, 294, 305, 314, 343, 349, 358, 359, 409, 415, 431, 442, 447, 450, 454, 480, 481, 534, 534, 539, 546, 570, 571, 575, 586, 629, 644, 649, 671, 933, 936, 939, 948, 956, 956, 959, 967, 973, 1010, 1016, 1019, 1073, 1077, 1104, 1110, 1131, 1137], "q = (1/2, 1/2, 1/2)": [58, 60, 67, 69, 71, 77, 80, 82, 90, 92, 92, 96, 108, 111, 112, 117, 121, 124, 128, 128, 143, 150, 159, 160, 172, 174, 180, 184, 199, 204, 221, 221, 233, 234, 236, 240, 260, 264, 293, 294, 327, 330, 358, 361, 390, 395, 433, 436, 443, 448, 452, 458, 461, 464, 533, 537, 542, 542, 570, 570, 581, 582, 639, 642, 659, 660, 932, 933, 950, 951, 955, 958, 962, 962, 993, 999, 1010, 1016, 1076, 1078, 1115, 1118, 1120, 1123]}, "dispersion_cm-1": {"(ζ, 0, 0)": {"ζ = 0": [0, 0, 0, 40, 68, 73, 82, 82, 88, 89, 90, 95, 97, 105, 108, 119, 121, 126, 127, 128, 137, 145, 157, 160, 161, 165, 184, 185, 191, 201, 204, 214, 228, 232, 237, 251, 282, 285, 295, 307, 313, 337, 357, 359, 362, 413, 420, 434, 447, 447, 448, 458, 460, 505, 530, 536, 538, 541, 569, 572, 579, 595, 630, 648, 651, 674, 932, 933, 936, 942, 958, 959, 961, 974, 978, 1017, 1031, 1070, 1072, 1080, 1093, 1096, 1104, 1111], "ζ = 1/2*": [22, 30, 45, 51, 64, 65, 74, 79, 83, 90, 94, 102, 103, 105, 106, 116, 121, 126, 130, 132, 135, 142, 144, 156, 160, 168, 172, 178, 201, 201, 202, 215, 227, 234, 246, 248, 276, 287, 294, 307, 316, 342, 357, 358, 361, 411, 419, 434, 439, 448, 456, 459, 460, 505, 531, 536, 538, 540, 569, 575, 578, 594, 633, 645, 650, 676, 932, 933, 937, 942, 957, 959, 962, 974, 978, 1019, 1029, 1069, 1074, 1080, 1093, 1096, 1106, 1112], "ζ = 1": [37, 44, 50, 52, 63, 68, 71, 80, 86, 92, 92, 102, 104, 106, 109, 113, 122, 122, 126, 133, 138, 148, 148, 150, 152, 161, 164, 176, 200, 200, 203, 219, 227, 236, 245, 256, 269, 289, 293, 306, 319, 348, 356, 358, 361, 408, 417, 435, 436, 447, 459, 461, 463, 505, 532, 537, 537, 540, 570, 576, 578, 594, 635, 642, 649, 677, 932, 933, 938, 942, 957, 957, 964, 974, 978, 1022, 1027, 1069, 1075, 1079, 1093, 1097, 1107, 1113]}, "(0, ζ, 0)": {"ζ = 0": [0, 0, 0, 40, 68, 74, 78, 82, 88, 88, 95, 95, 100, 105, 108, 116, 119, 121, 127, 128, 145, 149, 157, 160, 164, 172, 177, 184, 191, 204, 213, 214, 228, 230, 239, 251, 282, 289, 293, 307, 313, 337, 347, 359, 362, 403, 420, 434, 443, 447, 449, 458, 460, 485, 528, 533, 536, 538, 569, 575, 579, 595, 630, 647, 654, 674, 933, 936, 942, 944, 958, 961, 961, 967, 974, 1014, 1021, 1031, 1070, 1087, 1093, 1096, 1111, 1135], "ζ = 1/2*": [51, 62, 65, 70, 73, 74, 79, 81, 85, 87, 93, 95, 105, 106, 111, 114, 122, 127, 133, 140, 144, 146, 152, 159, 171, 174, 184, 190, 198, 207, 212, 213, 228, 233, 237, 249, 267, 283, 293, 305, 315, 344, 349, 358, 358, 410, 414, 431, 442, 445, 448, 460, 477, 482, 534, 534, 539, 546, 569, 571, 575, 586, 629, 644, 649, 671, 933, 936, 939, 949, 955, 957, 959, 967, 973, 1011, 1015, 1020, 1072, 1078, 1103, 1110, 1131, 1137], "ζ = 1": [37, 44, 50, 52, 63, 68, 71, 80, 86, 92, 92, 102, 104, 106, 109, 113, 122, 122, 126, 133, 138, 148, 148, 150, 152, 161, 164, 176, 200, 200, 203, 219, 227, 236, 245, 256, 269, 289, 293, 306, 319, 348, 356, 358, 361, 408, 417, 435, 436, 447, 459, 461, 463, 505, 532, 537, 537, 540, 570, 576, 578, 594, 635, 642, 649, 677, 932, 933, 938, 942, 957, 957, 964, 974, 978, 1022, 1027, 1069, 1075, 1079, 1093, 1097, 1107, 1113]}, "(0, 0, ζ)": {"ζ = 0": [0, 0, 0, 40, 68, 73, 78, 82, 88, 89, 90, 95, 97, 105, 108, 119, 121, 127, 128, 132, 137, 145, 151, 157, 160, 165, 172, 184, 191, 201, 204, 214, 228, 237, 237, 251, 282, 285, 307, 309, 313, 337, 358, 359, 362, 408, 420, 434, 447, 448, 458, 460, 473, 487, 530, 530, 536, 538, 569, 572, 589, 595, 630, 647, 648, 674, 932, 936, 942, 956, 958, 959, 961, 974, 1012, 1017, 1031, 1057, 1070, 1080, 1088, 1093, 1096, 1111], "ζ = 1/4*": [24, 29, 43, 45, 68, 70, 75, 77, 87, 89, 90, 99, 105, 107, 110, 111, 117, 127, 128, 133, 137, 151, 151, 156, 158, 163, 170, 178, 196, 199, 205, 218, 221, 236, 237, 257, 263, 284, 302, 308, 327, 336, 360, 360, 372, 403, 426, 438, 448, 450, 457, 459, 468, 478, 530, 530, 536, 538, 570, 574, 590, 594, 635, 646, 651, 671, 933, 936, 944, 956, 956, 957, 966, 973, 1012, 1015, 1036, 1054, 1075, 1081, 1087, 1089, 1100, 1109], "ζ = 1/2": [44, 44, 50, 50, 67, 67, 79, 79, 87, 87, 92, 92, 104, 104, 113, 113, 124, 124, 128, 128, 149, 149, 152, 152, 162, 162, 167, 167, 198, 198, 210, 210, 235, 235, 240, 240, 268, 268, 305, 305, 334, 334, 361, 361, 391, 391, 443, 443, 446, 446, 455, 455, 466, 466, 530, 530, 537, 537, 574, 574, 590, 590, 642, 642, 661, 661, 934, 934, 950, 950, 956, 956, 971, 971, 1013, 1013, 1046, 1046, 1080, 1080, 1086, 1086, 1105, 1105]}}, "density_of_states": {"bin_width_cm-1": 100, "percent_of_modes": [14, 20, 13, 7, 10, 10, 5, 0, 0, 11, 7, 4]}, "mean_frequency_cm-1": 442, "mean_frequency_by_element_cm-1": {"Ba": 93, "V": 364, "P": 637, "O": 484}, "debye_temperature_of_the_mean_frequency_K": 847, "widest_gap_cm-1": 253, "branch_groups": [{"branches": 54, "range_cm-1": [0, 505], "kinetic_energy_percent": {"O": 61, "Ba": 22}}, {"branches": 4, "range_cm-1": [528, 546], "kinetic_energy_percent": {"O": 76, "P": 23}}, {"branches": 4, "range_cm-1": [566, 595], "kinetic_energy_percent": {"O": 73, "P": 23}}, {"branches": 4, "range_cm-1": [627, 677], "kinetic_energy_percent": {"O": 67, "P": 25}}, {"branches": 18, "range_cm-1": [930, 1141], "kinetic_energy_percent": {"O": 69, "P": 27}}], "zero_point_energy_meV_per_atom": 82.1, "vibrational_free_energy_meV_per_atom": {"50 K": 82, "100 K": 80, "200 K": 69, "298 K": 51, "600 K": -37, "1000 K": -205}, "vibrational_entropy_J_per_K_mol_atoms": {"50 K": 2.2, "100 K": 6.5, "200 K": 14.3, "298 K": 20.5, "600 K": 34.3, "1000 K": 46.0}, "isochoric_heat_capacity_J_per_K_mol_atoms": {"50 K": 4.2, "100 K": 8.6, "200 K": 13.9, "298 K": 17.2, "600 K": 21.9, "1000 K": 23.7}, "isochoric_specific_heat_at_298_K_J_per_g_K": 0.452, "mean_on_site_force_constant_N_per_m": {"Ba": 87, "V": 579, "P": 1000, "O": 322}, "rms_displacement_along_one_axis_at_298_K_Å": {"Ba": 0.098, "V": 0.082, "P": 0.081, "O": 0.112}, "rms_displacement_along_one_axis_at_0_K_Å": {"Ba": 0.039, "V": 0.04, "P": 0.042, "O": 0.063}, "rms_displacement_by_axis_at_298_K_Å": {"Ba": {"a": 0.098, "b": 0.098, "c": 0.094}, "V": {"a": 0.073, "b": 0.096, "c": 0.075}, "P": {"a": 0.076, "b": 0.091, "c": 0.071}, "O": {"a": 0.109, "b": 0.121, "c": 0.107}}}, "structure": {"cell": {"a": 17.633, "b": 5.483, "c": 9.453, "beta": 110.28}, "sites": [["Ba", "8f", 0.1628, 0.0183, 0.3271], ["V", "4e", 0, 0.5655, 0.25], ["P", "8f", 0.1306, 0.4687, 0.5743], ["O", "4e", 0, 0.8626, 0.25], ["O", "8f", 0.0557, 0.4008, 0.4351], ["O", "8f", 0.1037, 0.4867, 0.7149], ["O", "8f", 0.1693, 0.2901, 0.0581], ["O", "8f", 0.1909, 0.2571, 0.6016]], "relaxed_in": "r²SCAN+U (U = 1 eV on V)", "starting_structure": "a measured one from the Crystallography Open Database"}, "ground_state": {"method": "r²SCAN+U", "program": "dft", "energy_above_hull_meV_per_atom": 0, "magnetic_order": "ferromagnetic", "kind_of_order_is_decided_in_this_method": false}, "notes_on_the_results": {"notes": ["The zone's boundary is listed only where a wave doubles the cell. The softest mode there has 47% of its kinetic energy on Ba, 29% on O, 14% on P and 10% on V, and moves the atoms mostly along b.", "The forces are those of its calculated ferromagnetic order at 0 K.", "The remaining notes are on the crystal's structure and ground state.", "The crystal's relaxation began in space group C2 with 28 atoms in the primitive cell, and ended within 0.03 Å of the higher symmetry of space group C2/c.", "The magnetic order is undecided, since the lowest states are too close to rank with confidence."]}, "run_times": {"this_property": ["r²SCAN+U single point, 193 runs (spin-polarised): from 28 s (28 atoms, 72 k-points) to 2.2 min (56 atoms, 36 k-points) on 16 vCPUs (AMD EPYC), summing to 4.0 h.", "PBEsol+U single point, 2 runs (28 atoms, 24 k-points, spin-polarised): 23 to 35 s each on 4 vCPUs (AMD EPYC).", "PBEsol+U single point (28 atoms, 108 k-points, spin-polarised): 34 s on 16 vCPUs (AMD EPYC).", "PBEsol+U search for the lowest filling of the orbitals (28 atoms, 9 k-points, spin-polarised, light settings): 15 s on 4 vCPUs (AMD EPYC).", "PBEsol+U relaxation (28 atoms, 24 k-points, spin-polarised, 7 steps): 20 s on 16 vCPUs (AMD EPYC).", "PBEsol+U single point with band energies, 2 runs (28 atoms, 108 k-points, spin-polarised): 31 s (bands at 25 k-points) and 39 s (bands at 66 k-points) on 16 vCPUs (AMD EPYC).", "PBEsol+U DFPT permittivity and Born charges with their ground state (28 atoms, 36 k-points, further k-points of its own for the field's response, spin-polarised): 68 s on 16 vCPUs (AMD EPYC).", "phonopy, phonon spectrum and thermal properties from given force constants (28 atoms): 14 s on 4 vCPUs (AMD EPYC).", "phonopy, phonon density of states from given force constants (28 atoms): 7 s on 4 vCPUs (AMD EPYC).", "phonopy, phonon dispersion from given force constants (28 atoms): 3 s on 4 vCPUs (AMD EPYC).", "Together these used 64 vCPU-hours."]}}